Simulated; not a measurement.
{"formula": "GaS", "space_group": "P6_3/mmc", "property": "lattice thermal conductivity", "of": {"temperature_K": 300}, "method": {"name": "the phonons' Boltzmann equation with three-phonon, four-phonon and isotope scattering, and wave-like tunnelling between branches, on forces from r²SCAN+rVV10", "program": "The DFT code, phono3py 4.13 and FourPhonon 1.3, with our own scripts for the force constants", "known_error": "In our test of r²SCAN+rVV10 near 300 K on 14 crystals of layers or chains, and none of molecules, it was typically a factor of 1.4 from the measured value, and mostly too high."}, "notes": ["The conductivity is a mean over directions, for the perfect lattice as it is at 0 K, whether or not that survives to this temperature.", "The force constants were fitted to the forces in 78 randomly displaced supercells, with Born charges found by perturbation theory with r²SCAN.", "Across weak bonds the value is the least sure: in three layered crystals, other random supercells moved it by 11 to 24%, and the ratio of the best direction to the worst by up to 37%.", "The strongest bonds set the cubic forces' share, which says little of a loosely held atom.", "The carriers' medians are weighted by the heat that each mode carries, and that of the free path needn't be the product of the other two. These medians follow whichever modes still carry the heat, so more scattering can raise them.", "The carriers' speed along a direction is only its part that way, and the figures that name no direction are of the mean.", "Branches are counted from the lowest at each wavevector.", "The phonons' mesh has 1,445 wavevectors, and a listed mode's share of the heat is that of all its equivalent wavevectors together. The modes nearest Γ also stand for the longer waves that the mesh misses, so their shares, and those of the lowest frequencies, depend on the mesh.", "The grains' walls are taken to scatter every phonon. The values by axis within one grain have the bulk crystal's tunnelling.", "Wavevectors q are in the reciprocal axes of the conventional cell.", "The remaining notes are on the crystal's structure and ground state.", "The gap in r²SCAN+rVV10 is typically 20 to 30% too narrow, by our tests."], "caution": "Some of these results are doubtful; see the notes after them.", "structure": {"cell": {"a": 3.579, "c": 15.566}, "sites": [["Ga", "4f", "1/3", "2/3", 0.1717], ["S", "4f", "1/3", "2/3", 0.6029]], "relaxed_in": "r²SCAN+rVV10", "starting_structure": "a measured one from the Crystallography Open Database"}, "values": {"conductivity_W_per_m_K": 28, "conductivity_by_axis_W_per_m_K": {"a": 41, "b": 41, "c": 3.0}, "isotopically_pure_conductivity_W_per_m_K": 30, "conductivity_in_100_nm_grains_W_per_m_K": 12, "conductivity_by_axis_within_one_100_nm_grain_W_per_m_K": {"a": 18, "b": 18, "c": 1.1}, "frequency_below_which_heat_is_carried_in_100_nm_grains_cm-1": {"50%": 85, "90%": 144}, "percent_of_heat_by_the_lowest_three_branches_in_100_nm_grains": 30, "lattice_thermal_diffusivity_mm2_per_s": 16, "isochoric_heat_capacity_MJ_per_m3_K": 1.72, "heat_carriers": {"median_free_path_nm": 150, "median_speed_km_per_s": 2.6, "median_lifetime_ps": 44, "percent_of_heat_capacity_that_carries_half_the_heat": 2.7}, "heat_carriers_along_the_best_direction": {"median_speed_km_per_s": 2.2, "median_lifetime_ps": 44, "percent_of_heat_capacity_that_carries_half_the_heat": 1.8}, "heat_carriers_along_the_worst_direction": {"median_speed_km_per_s": 1.5, "median_lifetime_ps": 73, "percent_of_heat_capacity_that_carries_half_the_heat": 0.16}, "frequency_below_which_heat_is_carried_cm-1": {"50%": 70, "90%": 130}, "percent_of_heat_by_frequency_cm-1": {"0 to 40": 25, "40 to 60": 16, "60 to 80": 17, "80 to 100": 17, "100 to 120": 10, "120 to 140": 8, "140 to 160": 4, "over 160": 2}, "percent_of_heat_by_branch": {"1": 13, "2": 11, "3": 12, "4": 16, "5": 15, "6": 10, "7 to 24": 24}, "modes_that_carry_the_most_heat": [{"branch": 4, "at": "q = (1/17, 0, 1/5)", "equivalent_wavevectors": 12, "frequency_cm-1": 36, "speed_km_per_s": 5.2, "lifetime_ps": 120, "percent_of_heat": 3.9}, {"branch": 4, "at": "q = (1/17, 0, 0)", "equivalent_wavevectors": 6, "frequency_cm-1": 35, "speed_km_per_s": 5.4, "lifetime_ps": 120, "percent_of_heat": 2.7}, {"branch": 2, "at": "q = (1/17, 0, 1/5)", "equivalent_wavevectors": 12, "frequency_cm-1": 22, "speed_km_per_s": 3.1, "lifetime_ps": 190, "percent_of_heat": 2.3}, {"branch": 2, "at": "q = (1/17, 0, 0)", "equivalent_wavevectors": 6, "frequency_cm-1": 21, "speed_km_per_s": 3.2, "lifetime_ps": 290, "percent_of_heat": 2.2}, {"branch": 5, "at": "q = (1/17, 0, 2/5)", "equivalent_wavevectors": 12, "frequency_cm-1": 39, "speed_km_per_s": 4.8, "lifetime_ps": 77, "percent_of_heat": 1.8}, {"branch": 5, "at": "q = (1/17, 1/17, 1/5)", "equivalent_wavevectors": 12, "frequency_cm-1": 59, "speed_km_per_s": 4.6, "lifetime_ps": 67, "percent_of_heat": 1.4}, {"branch": 5, "at": "q = (2/17, 1/17, 1/5)", "equivalent_wavevectors": 24, "frequency_cm-1": 82, "speed_km_per_s": 3.3, "lifetime_ps": 58, "percent_of_heat": 1.2}, {"branch": 1, "at": "q = (1/17, 0, 2/5)", "equivalent_wavevectors": 12, "frequency_cm-1": 25, "speed_km_per_s": 2.9, "lifetime_ps": 130, "percent_of_heat": 1.1}], "heat_capacity_weighted_anharmonic_linewidth_percent_of_frequency": 0.47, "cubic_forces_at_classical_thermal_displacements_percent_of_harmonic": 16, "four_phonon_percent_of_heat_carrying_phonons_scattering": 11, "tunnelling_percent_of_conductivity": 0}, "measured": ["The measured thermal conductivity of the lattice is 10 W/(m K), in the basal plane, at room temperature, on a bulk sample (quoted by Wickramaratne et al., arXiv:1412.2090, 2014).", "Defects scatter too, so a real sample's value tends to lie below a perfect crystal's.", "Measured: thermal conductivity 10 W/(m K) (single crystal, in the basal plane, 295 K, steady-state heat flow)."], "ground_state": {"method": "r²SCAN+rVV10", "program": "dft", "energy_above_hull_meV_per_atom": 0, "magnetic_order": "none"}, "notes_on_the_results": {"notes": ["The conductivity would be 16% higher without four-phonon scattering, and 13% lower in the relaxation-time approximation.", "Our own correction for the longest sound waves, which phono3py's mesh samples poorly, gives 6% of the conductivity.", "By the fitted force constants, the lowest optical mode at Γ is 23 cm⁻¹, moving the atoms mostly perpendicular to c, with 69% of its kinetic energy on Ga and 31% on S; and the lowest mode of the waves that double the cell, at A, is 15 cm⁻¹, moving the atoms mostly perpendicular to c, with 69% of its kinetic energy on Ga and 31% on S. Under 40 cm⁻¹ the fit can be off by tens of cm⁻¹, and can hide a weak instability.", "A separate calculation of its harmonic spectrum, by frozen waves, found no imaginary mode at its own wavevectors."]}, "run_times": {"this_property": ["Drawing of randomly displaced supercells: 1 s on 4 vCPUs (AMD EPYC).", "r²SCAN+rVV10 single point, 46 runs: from 5 s (40 atoms, 6 k-points) to 21 s (40 atoms, 24 k-points) on 16 vCPUs, summing to 7.0 min.", "r²SCAN+rVV10 single point, 36 runs: from 11 s to 20 s (both of those: 40 atoms, 5 k-points) on 4 vCPUs (AMD EPYC), summing to 9.2 min.", "r²SCAN DFPT permittivity and Born charges with their ground state (8 atoms, 128 k-points, further k-points of its own for the field's response): 23 s on 16 vCPUs (AMD EPYC).", "phono3py and FourPhonon, phonon Boltzmann transport with three-phonon scattering and randomly sampled four-phonon processes, after a fit of force constants to given forces (8 atoms, 1,445 three-phonon q-points): 3.2 min on 16 vCPUs (AMD EPYC).", "Together these used 3.4 vCPU-hours."]}}